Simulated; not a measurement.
{"formula": "Ag5Te6", "space_group": "C2/m", "property": "plasma frequency and Fermi velocity", "method": {"name": "r²SCAN+rVV10", "program": "The DFT code and BoltzTraP2 26.3.1", "known_error": "In our tests on 28 metals, its plasma frequencies missed the measured ones by 13% in the median and were mostly too high, most of all in the magnets Fe and FeSn, at 1.7 and 2.6 times the measured."}, "notes": ["BoltzTraP2 interpolated the bands from 12530 irreducible k-points. The sums over the Fermi surface are at 300 K, without spin–orbit coupling. The plasma frequency is Drude's, unscreened. All electrons are taken to have one mean free path λ, which isn't calculated. Correlations that make electrons heavier are left out."], "values": {"plasma_frequency_eV": 4.5, "rms_fermi_velocity_1e5_m_per_s": 5.9, "resistivity_times_mean_free_path_1e-16_ohm_m2": 15.4, "lowest_plasma_frequency_eV": 4.0, "highest_plasma_frequency_eV": 5.1, "resistivity_times_mean_free_path_along_best_axis_1e-16_ohm_m2": 12.6, "resistivity_times_mean_free_path_along_worst_axis_1e-16_ohm_m2": 18.4}, "structure": {"cell": {"a": 6.957, "b": 12.282, "c": 7.117, "beta": 110.64}, "sites": [["Ag", "2a", 0, 0, 0], ["Ag", "4g", 0, 0.3256, 0], ["Ag", "4h", 0, 0.1619, 0.5], ["Te", "4i", 0.2526, 0, 0.7737], ["Te", "8j", 0.2459, 0.1676, 0.261]], "relaxed_in": "r²SCAN+rVV10", "starting_structure": "a calculated one from the Alexandria database"}, "ground_state": {"method": "r²SCAN+rVV10", "program": "dft", "energy_above_hull_meV_per_atom": 93, "magnetic_order": "none"}, "notes_on_the_results": {"notes": ["The plasma frequency is 5.10 eV at 4° from [101], 4.34 along b and 4.00 at 3° from [10−1], with a root mean square of 4.50. On their own k-mesh, these sums have 0.58 states per eV and atom at the Fermi level.", "The resistivity times λ is 12.6 × 10⁻¹⁶ Ω m² at 8° from [101], 16.4 along b and 18.4 at 6° from [10−1], with a harmonic mean of 15.4."]}, "run_times": {"this_property": ["r²SCAN+rVV10 single point with band energies, 25 runs (11 atoms, 180 k-points): from 13 s (bands at 88 k-points) to 1.8 min (bands at 1,139 k-points) on 16 vCPUs, summing to 19 min.", "BoltzTraP2, band interpolation and Boltzmann transport, 4 runs (11 atoms, 7 bands): from 4 s (88 irreducible k-points) to 15 s (1,642 irreducible k-points) on 4 vCPUs (AMD EPYC), summing to 31 s.", "BoltzTraP2, band interpolation and Boltzmann transport, 2 runs (11 atoms, 7 bands): 53 s (4,513 irreducible k-points) and 8.2 min (12,530 irreducible k-points) on 32 vCPUs.", "Together these used 9.8 vCPU-hours."]}}